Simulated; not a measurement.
{"film": "amorphous In–Zn oxide (In:Zn = 5:1)", "defect": "one added H", "method": "Plane-wave PAW DFT in VASP 6.6.1, with the potentials In_d, Ga_d_GW, Zn, O and H, at 450 eV, in a periodic amorphous cell of about 72 metal atoms, made self-consistent at the one k-point (¼, ¼, ¼). Each run begins with a rough one in PBEsol, which in a charged cell gives a BRMIX warning, as it starts from neutral atoms. Every run is a single point at a structure that r²SCAN relaxed in our DFT code, in a cell that a learned potential had quenched. A defect's structure is a minimum from a search about one site. It needn't be the lowest there, nor its charge the stable one. The cell has one defect for about 100 O, and a uniform background cancels any charge. Its O are matched to the perfect film's by the least movement, which also names any vacant site, and a distance from the defect is from the nearest of that site and its H. r²SCAN and LAK are meta-GGAs, and HSE06 is a screened hybrid. A quadrupole coupling, as NMR sees it, is C_Q = eQV_zz/h, where V_zz is the largest principal value in size of the electric field gradient at the nucleus, with the atoms at rest and no spin. η is that tensor's asymmetry, from 0 to 1, and near 1 the sign of C_Q means little. Q is 2.85783 for ²H, −25.58 for ¹⁷O, 772 for ¹¹⁵In, 107 for ⁷¹Ga and 122 for ⁶⁷Zn, in mb (Pyykkö, Mol. Phys. 116, 1328, 2018), the last good to 8%. The cores are frozen, so their polarisation is left out. The atoms described are any H, any hydroxyl's O, the nearest metal to any H on metal and, where electrons are trapped, the nearby metal or pair of metals whose spheres gain most s electrons in r²SCAN. Beside an H, those must also match the metals that hold the electrons in our DFT code. If that leaves no O or no metal, the most changed one is added, which is that within 4 Å whose 1s level the defect moves most, up or down. In, Ga and Zn count as bonded to O within 2.65, 2.35 and 2.5 Å, and to H within 2.45, 2.2 and 2.25, and H to O within 1.3.", "film's_making": "The film is modelled by 7 cubic, periodic and stoichiometric cells of 174 atoms, with no surface and no hydrogen of their own. A learned potential cooled each from a melt, at 30 K/ps from 1,900 to 700 K, at no pressure. Most compositions were cooled more slowly, but those like this one then tend to crystallise. 1 more of this film's cells was dropped for beginning to crystallise. r²SCAN relaxed the cells to zero pressure, though a cube keeps a shear stress of about 1 GPa, and aged them: it put a vacancy (neutral, and +2) or a proton at each O, or a hydride beside each metal atom, relaxed, undid that and relaxed again, and kept any form that was over 0.04 eV lower with no O–O or metal–metal bond. A wider search can still find lower ones. A sputtered or ALD film isn't made so, and its structure may differ.", "known_errors": "Against PySCF's r²SCAN with all electrons in 11 small molecules, the gradients at In, Ga and Zn were on average 10 to 12% too small with the usual potentials, and 2 to 4% with semicore ones, which free the next s and p shells. With either they were about 4% too small at O, and 3% too large at H. In four cells of amorphous InGaZnO₄, semicore potentials raised In's by 10%, Ga's by 9% and Zn's by 4%. No value here is corrected for that. In five defects' cells with the usual potentials, a cutoff of 600 eV or four k-points moved an element's in r²SCAN by under 1% on average. No larger cell was tried, and no second code has repeated a film.", "lab_check": "Against seven measured couplings of Zn, Ga and O in crystalline oxides and hydroxides, r²SCAN's median miss was 20%, which misses our bar of 15%, LAK's 20% and HSE06's 18%. r²SCAN's were 20 to 26% too small at three Ga, 43% at the one Zn, and up to 17% too large at three O. With semicore potentials, which we tried afterwards, its median miss was 18%. We found none at In or H, or in a film.", "series": "Quadrupole couplings: added H atoms in amorphous In–Zn oxide (In:Zn = 5:1)", "cell": {"name": "cell 6, site 101", "atoms_with_no_defect": "In60 Zn12 O102", "side_Å": 13.24, "film's_density_g/cm³": 6.63}, "charge": "−1", "hydrogen_is": "a hydroxyl", "atoms_within_4_Å_of_the_defect_or_described_below,_by_their_numbers_in_this_cell,_xyz_in_Å": "H 174: 0.00 0.00 0.00; O 106: -0.37 -0.01 -0.91; O 120: 0.86 0.74 1.43; In 9: -2.34 0.80 -0.41; O 147: -2.02 -0.22 1.51; In 48: 0.36 1.95 -1.63; In 19: 2.54 -0.15 0.59; O 101: 2.13 0.52 -1.50; O 99: 1.73 -2.04 -0.04; In 17: 1.28 -1.44 -1.99; In 41: -0.40 -0.30 2.86; O 138: -1.46 2.70 -0.31; O 77: -2.03 1.11 -2.69; O 105: 0.80 -2.00 3.05; In 36: 1.08 2.47 2.60; O 137: 1.22 3.62 -0.81; O 97: -1.01 2.45 2.88; In 7: -2.69 -2.66 -1.36; Zn 60: -2.54 -0.72 -3.16", "about_this_form": ["In r²SCAN this form's highest filled level lies over the conduction edge or within 0.3 eV of it, so in a larger cell the band may take its electrons.", "Its H is bonded as at charge +1, and metals nearby trap the two further electrons. Except in Ga-rich films with no In, such forms nearly always lie over their site's form at +1 in HSE06, even with the Fermi level at the conduction edge."], "nuclei": [{"nucleus": "²H of atom 174", "is": "a hydroxyl's H", "neighbours_(and_how_many_O_each_metal_has)": "nearest O at 0.984 and 1.82 Å; its O has In at 2.19 Å (5 O), In at 2.22 Å (6 O), In at 2.44 Å (6 O)", "C_Q_MHz": {"r²SCAN": 0.239, "LAK": 0.238, "HSE06": 0.241}, "η": {"r²SCAN": 0.07, "LAK": 0.08, "HSE06": 0.07}}, {"nucleus": "¹⁷O of atom 106", "is": "a hydroxyl's O", "neighbours_(and_how_many_O_each_metal_has)": "In at 2.19 Å (5 O), In at 2.22 Å (6 O), In at 2.44 Å (6 O); H at 0.984 Å", "from_the_defect_Å": 0.98, "in_the_perfect_film": "Zn at 2.05 Å (4 O), In at 2.07 Å (5 O), In at 2.23 Å (5 O), In at 2.28 Å (5 O)", "moved_from_there_Å": 1.77, "in_the_perfect_film_in_r²SCAN": {"C_Q_MHz": 2.48, "η": 0.55}, "C_Q_MHz": {"r²SCAN": -4.32, "LAK": -4.69, "HSE06": -4.27}, "η": {"r²SCAN": 0.43, "LAK": 0.39, "HSE06": 0.45}}, {"nucleus": "¹¹⁵In of atom 7", "is": "a metal with a share of the trapped electrons", "neighbours": "O at 2.13, 2.14 and 2.15 Å; nearest metal Zn at 2.65 Å", "from_the_defect_Å": 4.02, "in_the_perfect_film": "O at 2.07, 2.07, 2.12, 2.13 and 2.28 Å; nearest metal In at 3.08 Å", "moved_from_there_Å": 0.45, "s_electrons_gained_in_r²SCAN": 0.18, "in_the_perfect_film_in_r²SCAN": {"C_Q_MHz": -125, "η": 0.59}, "C_Q_MHz": {"r²SCAN": -318, "LAK": -336, "HSE06": -347}, "η": {"r²SCAN": 0.36, "LAK": 0.33, "HSE06": 0.35}}, {"nucleus": "⁶⁷Zn of atom 60", "is": "a metal with a share of the trapped electrons", "neighbours": "O at 1.94, 1.96 and 2.06 Å; nearest metal In at 2.65 Å", "from_the_defect_Å": 4.12, "in_the_perfect_film": "O at 1.91, 1.97, 2.02 and 2.05 Å; nearest metal Zn at 3.12 Å", "moved_from_there_Å": 0.28, "s_electrons_gained_in_r²SCAN": 0.04, "in_the_perfect_film_in_r²SCAN": {"C_Q_MHz": 23.7, "η": 0.82}, "C_Q_MHz": {"r²SCAN": -17.8, "LAK": -17.5, "HSE06": -18.1}, "η": {"r²SCAN": 0.21, "LAK": 0.23, "HSE06": 0.23}}], "other_atoms_within_4_Å": {"columns": "the atom (and its neighbours), its distance from the defect in Å, C_Q in MHz in the perfect film in r²SCAN, the same here in r²SCAN, LAK and HSE06, and η here in r²SCAN", "rows": ["O 120 (In3) 1.82 3.83 3.69 3.44 3.90 0.22", "In 9 (5 O) 2.51 -206 -257 -254 -272 0.52", "O 147 (In3) 2.53 4.75 4.43 4.03 4.76 0.33", "In 48 (6 O) 2.57 -156 241 238 251 0.48", "In 19 (6 O) 2.61 -143 -119 -118 -125 0.59", "O 101 (In4, was In3) 2.66 3.07 -1.15 -1.12 1.19 0.95", "O 99 (In3) 2.68 5.63 5.38 4.95 5.66 0.32", "In 17 (6 O, was 5 O) 2.77 255 337 334 356 0.98", "In 41 (5 O) 2.91 145 198 196 207 0.47", "O 138 (In4) 3.09 4.00 2.97 2.80 3.14 0.39", "O 77 (In2Zn2, was In3Zn) 3.54 4.19 -3.16 -2.96 -3.37 0.96", "O 105 (In3) 3.73 4.07 4.24 3.83 4.56 0.67", "In 36 (5 O) 3.75 -229 -234 -231 -249 0.84", "O 137 (In3) 3.91 5.11 5.47 5.02 5.80 0.35", "O 97 (In3) 3.91 4.86 4.89 4.47 5.19 0.57"]}, "run_times": ["r²SCAN ground state, with core levels and field gradients, in VASP, 2 runs (174 to 175 atoms): 659 to 717 s each on 16 vCPUs (AMD EPYC, Intel Xeon).", "LAK ground state, with core levels and field gradients, in VASP (175 atoms): 704 s on 16 vCPUs (Intel Xeon).", "HSE06 ground state, with core levels and field gradients, in VASP (175 atoms): 3,429 s on 16 vCPUs (Intel Xeon)."]}